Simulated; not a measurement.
{"formula": "YCo2B2C", "space_group": "I4/mmm", "property": "magnetic ground state among collinear orders", "method": {"name": "r²SCAN", "program": "dft", "known_error": "On metals of V to Ni other than oxides and halides in our tests, it told rightly whether a magnet has a net moment or is an antiferromagnet in 82 of 96, made strong magnets' net moments 14% too large on average, and gave moments to 13 of 22 that have no magnetic order. Its competing phases and elements may have used any of our builds. Put on one zero, their energies agreed within 0.13 meV per atom in nine of ten, but about one magnetic run in fifty ended in another state."}, "notes": ["The moments are spins alone, and a site's is that within a sphere whose radius is about 0.4 of its atom's shortest bond.", "r²SCAN puts the magnetic metals Cr, Fe and Co too low in energy beside many of their compounds, so one that has been made can seem unstable, most of all where that element is among its competing phases.", "Plain r²SCAN's moments in the antiferromagnetic metals that we tested were about right where the measured ones are large, but 1 to 2 μB too high where those are about 2 μB or less. Plain r²SCAN also gives moments, small or large, to many metals that have no magnetic order."], "caution": "Some of these results are doubtful; see the notes after them.", "values": {"magnetic_order": "antiferromagnetic", "kind_of_order_is_decided_in_this_method": true, "net_moment_μB_per_formula_unit": 0.0, "site_moments_μB": {"Co": [1.02, -1.02], "B": [0.04, -0.04]}, "list_of_orders": [{"order": "the ground state's order (spins opposed in none of the Co–Co pairs at 2.47 Å and all at 5.25 Å)", "energy_meV_per_magnetic_atom": -37}, {"order": "parallel spins (0.6 μB on Co)", "energy_meV_per_magnetic_atom": 0}, {"order": "spins opposed in half of the Co–Co pairs at 2.47 Å and none at 5.25 Å (0.7 μB on Co)", "energy_meV_per_magnetic_atom": 2.4}, {"order": "spins opposed in half of the Co–Co pairs at 2.47 Å and all at 5.25 Å (0.5 μB on Co)", "energy_meV_per_magnetic_atom": 9.8}]}, "structure": {"cell": {"a": 3.494, "c": 10.543}, "sites": [["Y", "2a", 0, 0, 0], ["Co", "4d", 0, 0.5, 0.25], ["B", "4e", 0, 0, 0.3575], ["C", "2b", 0, 0, 0.5]], "relaxed_in": "r²SCAN", "starting_structure": "a calculated one from the Materials Project"}, "ground_state": {"method": "r²SCAN", "program": "dft", "energy_above_hull_meV_per_atom": 31}, "notes_on_the_results": {"notes": ["By their coarse meshes of k-points, the list's energies can be several meV off.", "Spins are parallel out to 4.94 Å, and opposed in all of the Co–Co pairs at 5.27 Å and in none at 5.53 Å. The spins form alternating (001) layers, 5.3 Å apart.", "This is the lowest state found from nine collinear starts. The list's distances and energies, per Co, are from rougher runs with fewer k-points, on the structure relaxed from parallel spins. With the two compared states relaxed and with the full k-points, this state lies 37 meV per Co below parallel spins. The list leaves out further states, from +23 up."]}}